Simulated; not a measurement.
{"material": "amorphous Sn₂₈Ga₂₇In₂₇Zn₁₈ oxide", "nominal_atomic_percent": {"Ga": 10.59, "In": 10.59, "O": 60.78, "Sn": 10.98, "Zn": 7.06}, "how_its_cells_were_made": "The learned potential PET-MAD-S 1.6 cooled 6 melts of about 100 atoms (starting temperature 3500 to 4300 K) at 77 to 94 K/ps, with its pressure corrected to DFT's, to 45% of their starting temperature, and then to 300 K in a few ps. VASP, in r²SCAN+rVV10 without spin, then relaxed each glass's atoms and volume at 0 K. Springs kept the hot anions from pairing. So fast a quench leaves more disorder than a real glass has, and the composition may really crystallise or unmix.", "cell": "Number 2 of 6. One cell's values scatter about the glass's.", "atoms_in_the_cell": {"Ga": 10, "In": 10, "O": 59, "Sn": 11, "Zn": 7}, "structure": {"method": "A learned potential's quench, last relaxed in r²SCAN+rVV10 by our DFT code.", "cubic_cell_side_angstrom": 10.721, "positions_angstrom": {"Ga": [[5.45, 9.93, 10.67], [10.68, 7.6, 6.73], [8.58, 3.02, 0.6], [7.85, 9.02, 7.27], [7.08, 4.91, 8.97], [0.76, 9.29, 0.76], [7.4, 5.64, 1.28], [9.46, 0.86, 5.51], [1.8, 2.2, 4.67], [5.01, 6.92, 10.37]], "In": [[2.7, 7.99, 5.37], [2.12, 7.27, 9.48], [4.54, 0.9, 5.02], [10.23, 6.13, 1.83], [6.68, 0.93, 1.97], [7.86, 3.49, 3.58], [3.4, 2.07, 7.96], [8.59, 4.24, 6.57], [1.36, 4.58, 7.73], [1.35, 3.7, 0.2]], "O": [[0.16, 1.64, 4.28], [5.22, 0.82, 7.05], [6.09, 0.36, 3.81], [7.07, 5.65, 5.96], [1.83, 9.29, 10.03], [7.08, 9.75, 0.95], [7.0, 4.29, 10.71], [9.4, 5.05, 4.64], [5.06, 3.15, 4.75], [3.37, 6.37, 0.25], [3.36, 2.97, 0.93], [9.99, 3.18, 10.19], [8.72, 1.9, 2.24], [1.02, 9.03, 6.27], [2.82, 1.65, 6.02], [10.41, 3.47, 7.17], [4.97, 2.38, 9.3], [9.21, 10.46, 3.92], [7.53, 1.56, 0.04], [4.43, 6.47, 5.36], [5.64, 6.04, 8.89], [0.9, 6.1, 6.41], [1.62, 2.65, 8.97], [1.21, 4.96, 1.92], [8.66, 5.6, 8.38], [8.69, 6.87, 0.53], [6.14, 2.96, 2.12], [3.19, 7.81, 7.64], [8.35, 2.46, 5.32], [8.0, 10.51, 6.24], [0.19, 7.95, 8.55], [0.04, 0.71, 6.98], [4.57, 0.38, 1.05], [8.47, 8.87, 8.99], [1.46, 10.28, 2.17], [0.88, 1.9, 1.36], [6.39, 10.54, 9.2], [1.59, 6.9, 3.93], [3.15, 1.65, 3.4], [8.93, 7.8, 6.21], [9.7, 9.93, 1.05], [10.57, 0.23, 9.57], [6.12, 8.46, 7.16], [2.93, 10.71, 8.24], [1.98, 4.03, 4.75], [3.39, 4.23, 7.29], [3.81, 7.99, 2.82], [8.85, 4.46, 1.82], [1.17, 5.41, 9.6], [6.99, 3.51, 7.79], [6.96, 5.52, 3.21], [5.99, 6.86, 1.23], [3.99, 9.59, 5.62], [4.64, 8.62, 9.76], [6.74, 8.07, 4.07], [9.24, 7.45, 3.11], [3.99, 5.25, 3.03], [8.49, 1.24, 8.43], [0.96, 7.5, 1.12]], "Sn": [[10.36, 0.7, 2.56], [2.74, 1.08, 1.54], [8.49, 10.57, 10.03], [10.38, 2.02, 8.55], [6.54, 1.64, 8.3], [3.83, 4.54, 5.37], [5.32, 6.83, 3.31], [1.04, 9.96, 8.14], [4.44, 9.47, 7.62], [2.53, 6.54, 2.16], [8.16, 6.7, 4.63]], "Zn": [[5.67, 6.59, 6.97], [9.29, 7.09, 9.38], [4.35, 3.32, 2.83], [5.26, 3.13, 0.28], [0.59, 5.36, 4.6], [8.34, 8.52, 1.78], [7.37, 9.88, 4.51]]}}, "density": {"method": "The volume that VASP's r²SCAN+rVV10 gave after the learned potential's quench.", "known_error": "It was 4% from the measured density (root mean square) in 45 oxide glasses and dense films.", "g_per_cm3": 6.14}, "thermal_conductivity": {"method": "Calculated by the harmonic theory of Allen and Feldman, in r²SCAN+rVV10 without spin, by our plane-wave PAW DFT code. That relaxed the cell's atoms again at its volume, to 0.003 eV/Å, and found its force constants by perturbation theory, at 500 eV and Γ. They were interpolated to 4×4×4 wavevectors, with the long-ranged forces of the Born charges. A mode's diffusivity sums its couplings to the others by the heat flux, and we gave that sum's delta function a Gaussian's standard deviation of 1.1 meV, which is four spacings of the lower half of the modes. The modes have Bose–Einstein statistics, and the structure is frozen at every temperature. Anharmonicity, the long free paths of sound waves, any electrons' heat and a film's interfaces are left out.", "known_error": "It usually reads low, and it failed its check on films. For about 55 bulk oxide glasses at room temperature, it gave a median 0.8 of the measured value, and 0.65 to 1.1 for eight in ten. About a quarter of those were measured as diffusivities, which we multiplied by our own heat capacities. For 19 oxide and nitride films the median was 0.8 too, but that range was 0.5 to 1.6, and it predicted the changes between one laboratory's films no better than assuming none. In–Zn and In–Ga–Zn oxides read 0.45 to 0.75, and no oxide of Hf or Zr could be checked. Other temperatures are nearly unchecked, and the cold values can be much lower still, as Si₃N₄'s was at 100 K.", "at_300_k_w_per_m_k": 0.765, "along_x_y_and_z_at_300_k_w_per_m_k": [0.804, 0.715, 0.777], "by_temperature_w_per_m_k": {"100 K": 0.423, "150 K": 0.56, "200 K": 0.655, "250 K": 0.72, "300 K": 0.765, "400 K": 0.821, "500 K": 0.851, "600 K": 0.869}}, "dielectric_response": {"method": "Perturbation theory in r²SCAN+rVV10 by our DFT code, on a shifted 2×2×2 mesh, with the ions' part from the harmonic modes at Γ. One soft mode can dominate that part in a cell.", "known_error": "These weren't themselves checked against measurements. In 356 oxide cells both constants were a median 2% above those of a method in VASP, whose static constant erred by about 25% against measured oxides. That one was 1.6 to 1.8 times too high for five of nine films with much La or Zr, and only 0.4 to 0.6 of the four highest measured constants, those of Nb₂O₅, SrTa₂O₆, LaLuO₃ and a bismuth borate.", "electronic_dielectric_constant": 4.12, "static_dielectric_constant": 13.7, "mean_born_charges_e": {"Ga": 2.9, "In": 3.3, "O": -2.05, "Sn": 3.93, "Zn": 2.19}}, "run_times": ["r²SCAN+rVV10 relaxation, perturbation theory with a field and Allen–Feldman sums in our DFT code (97 atoms): 614 s on 16 vCPUs (AMD EPYC)."]}